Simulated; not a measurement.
{"formula": "MnCu5Au2", "space_group": "I4/mmm", "property": "relaxed structure and formation energy", "method": {"name": "r²SCAN", "program": "dft", "known_error": "On magnetic metals in our tests, it missed measured formation enthalpies by 0.08 eV per atom and volumes by 2% on average. Its competing phases and elements may have used any of our builds. Put on one zero, their energies agreed within 0.13 meV per atom in nine of ten, but about one magnetic run in fifty ended in another state."}, "notes": ["A learned potential took the relaxation's first steps, and DFT finished it. No distortion of lower symmetry was looked for, except any that an order of spins or orbitals brings, so the crystal may be unstable against one.", "The values with spin–orbit coupling rest on a further run, with no atom moved and the spins started along c. All the others leave it out.", "The hull is built from a list of measured and predicted phases of these elements, in the same method. Most of those were relaxed by a learned potential and then loosely by DFT, which in a few left the potential's cell as it was.", "In our tests the cohesive energies of 22 transition metals missed by 0.4 eV per atom on average, and a compound carries its elements' errors in proportion.", "The states at the Fermi level are averaged over about 0.1 eV.", "A label such as Cu1 counts that element's sites, in the structure's order.", "The formation energy is relative to antiferromagnetic δ-Mn (lower in r²SCAN than its usual form), fcc Cu and fcc Au.", "Our list of phases has no other structure of this formula, so none was compared.", "r²SCAN can give a metal moments that are too large, or that the real one lacks, and can choose the wrong order."], "structure": {"cell": {"a": 4.372, "c": 11.273}, "sites": [["Mn", "2a", 0, 0, 0], ["Cu", "2b", 0, 0, 0.5], ["Cu", "8g", 0, 0.5, 0.1155], ["Au", "4e", 0, 0, 0.2501]], "relaxed_in": "r²SCAN", "before_relaxation": {"source": "a calculated one from the Alexandria database", "space_group": "I4/mmm", "cell": {"a": 4.402, "c": 11.464}, "sites": [["Mn", "2a", 0, 0, 0], ["Cu", "2b", 0, 0, 0.5], ["Cu", "8g", 0, 0.5, 0.1145], ["Au", "4e", 0, 0, 0.2491]]}}, "values": {"formation_energy_eV_per_atom": -0.024, "energy_above_hull_meV_per_atom": 88, "cohesive_energy_eV_per_atom": 3.72, "band_gap_eV": 0.0, "states_at_fermi_level_per_eV_per_atom": 0.31, "unenhanced_sommerfeld_coefficient_mJ_per_K2_per_mol_of_atoms": 0.73, "density_g_per_cm3": 11.81, "volume_Å3_per_atom": 13.47, "magnetic_order": "antiferromagnetic", "kind_of_order_is_decided_in_this_method": true, "net_moment_μB_per_formula_unit": 0.0, "formation_energy_with_spin_orbit_eV_per_atom": -0.032, "band_gap_with_spin_orbit_eV": 0.0, "states_at_fermi_level_with_spin_orbit_per_eV_per_atom": 0.31, "dimensions_of_bonding": 3, "is_polar": false, "nearest_neighbours_Å": {"Cu–Cu": 2.54, "Mn–Cu": 2.54, "Cu–Au": 2.66}, "neighbours": {"Mn": "8 Cu at 2.54 Å and 2 Au at 2.82 Å", "Cu1": "8 Cu at 2.54 Å and 2 Au at 2.82 Å", "Cu2": "2 Mn at 2.54 Å, 8 Cu (3 at 2.54 to 2.60 and 5 at 3.03 to 3.09 Å) and 4 Au at 2.66 Å", "Au": "9 Cu (8 at 2.66 and 1 at 2.82 Å), 1 Mn at 2.82 Å and 4 Au at 3.09 Å"}, "lowest_mixture_of_other_formulas": [{"formula": "Cu", "share_of_atoms": 0.625}, {"formula": "MnAu2", "space_group": "I4/mmm", "share_of_atoms": 0.375, "formation_energy_eV_per_atom": -0.299, "structure_is_from": "the Materials Project"}], "energy_above_that_mixture_meV_per_atom": 88}, "run_times": {"relaxation_and_ground_state": ["The learned potential PET-OMat, first guess at the structure, which DFT may not use (8 atoms): 12 s on 4 vCPUs (AMD EPYC).", "r²SCAN single point, 6 runs (spin-polarised): from 15 s (8 atoms, 100 k-points) to 50 s (16 atoms, 196 k-points, light settings) on 4 vCPUs (Intel Xeon), summing to 2.9 min.", "r²SCAN single point, 3 runs (16 atoms, spin-polarised): from 19 s (200 k-points, light settings) to 30 s (288 k-points, light settings) on 16 vCPUs (Intel Xeon), summing to 76 s.", "r²SCAN relaxation, 4 runs (spin-polarised, 5 steps): from 17 s (16 atoms, 196 k-points) to 39 s (16 atoms, 384 k-points) on 16 vCPUs (Intel Xeon), summing to 98 s.", "r²SCAN single point with band energies (16 atoms, 384 k-points, bands at 121 k-points, spin-polarised): 36 s on 16 vCPUs (Intel Xeon).", "r²SCAN single point with density of states (16 atoms, 147 k-points, 1,176-point k-mesh for the density of states, spin-polarised): 33 s on 16 vCPUs (Intel Xeon).", "r²SCAN+SOC single point with density of states (16 atoms, 147 k-points, 1,176-point k-mesh for the density of states): 3.1 min on 16 vCPUs (Intel Xeon).", "Together these used 2.1 vCPU-hours."]}}